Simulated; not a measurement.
{"formula": "KSn4(PO4)3", "space_group": "R3c", "property": "Mössbauer parameters", "of": {"nucleus": "119Sn"}, "method": {"name": "r²SCAN", "program": "dft", "known_error": "In our tests its isomer shifts missed 27 measured ones by 0.12 mm/s on average, and its splittings were typically a quarter off, and too large for tin(II)."}, "notes": ["The parameters are for atoms at rest. Velocities are for the γ ray of 23.87 keV. The splitting has the sign of eQVzz, for the excited level's tabulated quadrupole moment Q of −132 mb (Stone, IAEA, INDC(NDS)-0833, 2021). A site's number counts its element's sites in the structure's order.", "The isomer shift is against CaSnO₃ or SnO₂, from the density at the nucleus by a straight line that is fitted to the measured shifts of 27 sites. How well it ranks similar crystals hasn't been tested.", "Spin–orbit coupling is left out, which can move the gradients at and beside Sn. In our tests it moved some heavy elements' by next to nothing, and Bi's in Bi₂Se₃ by over half.", "The remaining notes are on the crystal's structure and ground state.", "The gap in r²SCAN is typically 20 to 30% too narrow, by our tests."], "structure": {"cell": {"a": 9.829, "c": 24.57}, "sites": [["K", "6a", 0, 0, -0.0007], ["Sn", "6a", 0, 0, 0.1492], ["Sn", "18b", 0.1593, 0.409, 0.453], ["P", "18b", 0.005, 0.4703, 0.2494], ["O", "18b", 0.0114, 0.4681, 0.6932], ["O", "18b", 0.0381, 0.2504, 0.9137], ["O", "18b", 0.1119, 0.3712, 0.1266], ["O", "18b", 0.1673, 0.4907, 0.2634]], "relaxed_in": "r²SCAN", "starting_structure": "a measured one from the Crystallography Open Database"}, "values": {"sites": {"Sn1": {"isomer_shift_mm_per_s": 2.96, "quadrupole_splitting_mm_per_s": 2.27, "Vzz_1e21_V_per_m2": -27.4, "asymmetry": 0, "Vzz_axis": "along c"}, "Sn2": {"isomer_shift_mm_per_s": 2.98, "quadrupole_splitting_mm_per_s": 2.24, "Vzz_1e21_V_per_m2": -27.0, "asymmetry": 0.09, "Vzz_axis": "at 52° to its shortest bond (to O)"}}, "mean_isomer_shift_mm_per_s": 2.98}, "ground_state": {"method": "r²SCAN", "program": "dft", "energy_above_hull_meV_per_atom": 0, "magnetic_order": "none"}, "notes_on_the_results": {"notes": ["By Löwdin's projections, Sn1's valence shell holds 1.68 s and 1.34 p electrons, of which the p orbital along the axis of Vzz holds 0.68 electrons, and the two across it 0.33 each on average; Sn2's valence shell holds 1.67 s and 1.34 p electrons, of which the p orbital along the axis of Vzz holds 0.67 electrons, and the two across it 0.34 each on average. These counts move charge from anions to cations, so they compare only between sites with like neighbours, and to about 0.03 electron. In our tests such counts followed large changes of a gradient, but not always those of about 10%. In a few test crystals an s electron was worth about +3.6 mm/s of shift, and a p electron −0.4."]}, "run_times": {"this_property": ["r²SCAN single point with electric field gradients (40 atoms, 4×4×4 k-mesh): 19 s on 16 vCPUs (AMD EPYC).", "r²SCAN single point (40 atoms, 4×4×4 k-mesh): 18 s on 16 vCPUs (AMD EPYC).", "Together these used 9.9 vCPU-minutes."]}}